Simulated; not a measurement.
{"formula": "Cs2UCl7", "space_group": "C2/c", "property": "Bader charges", "method": {"name": "r²SCAN+U (U = 1 eV on uranium), with Bader's analysis of the density", "program": "our DFT code", "known_error": "In our tests on over 100 crystals, our DFT code's and VASP's mean charges of an element differed by 0.01 e in the median, and by about 0.3 e at most, in perchlorates, where our DFT code's match a calculation with all the electrons."}, "notes": ["Sites are numbered by element in the order of the structure's list, and are given only where an element's atoms differ by 0.05 e or more.", "A Bader charge is not an oxidation state: in a salt it's usually smaller, and in an alloy it also counts how the atoms share the space.", "Our own script averages the atoms' charges, and gives any maximum of the density on a bond between two like atoms of a non-metal or metalloid to those atoms.", "The values leave out spin–orbit coupling.", "The remaining notes are on the crystal's structure and ground state.", "The ground state's moments on uranium are the spins alone, without the orbital moments that spin–orbit coupling brings. The real moments on uranium, and their order, may be quite different, or they may vanish.", "In our tests on UO₂, CeO₂ and CeF₃, the gap in r²SCAN+U was about 1 to 3 eV too narrow (against the measured gaps in Chen and Kaltsoyannis, J. Phys. Chem. C 126, 11426, 2022; Lukens et al., Chemical Science, 2023; and Itoh et al., Journal of Luminescence, 2009).", "With spin–orbit coupling a gap in r²SCAN+U is usually too narrow, so it needn't be nearer the real one than the gap without.", "r²SCAN+U can choose the wrong magnetic order, or give one to a crystal that really has none."], "caution": "The crystal's structure or ground state is in some doubt; see the notes after the results.", "structure": {"cell": {"a": 18.038, "b": 8.317, "c": 12.442, "beta": 132.43}, "sites": [["Cs", "8f", 0.1502, 0.1653, 0.2335], ["U", "4e", 0, 0.7072, 0.25], ["Cl", "4e", 0, 0.3938, 0.25], ["Cl", "8f", 0.0839, 0.0223, 0.9196], ["Cl", "8f", 0.0925, 0.3001, 0.6616], ["Cl", "8f", 0.1686, 0.3774, 0.0064]], "relaxed_in": "r²SCAN+U (U = 1 eV on uranium)", "starting_structure": "a calculated one from the Alexandria database"}, "values": {"mean_charges_e": {"Cs": 0.9, "U": 2.57, "Cl": -0.62}, "charges_of_unlike_sites_e": {"Cl1": -0.61, "Cl2": -0.68, "Cl3": -0.58, "Cl4": -0.61}, "mean_basin_volumes_Å3": {"Cs": 39.1, "U": 17.1, "Cl": 33.2}}, "ground_state": {"method": "r²SCAN+U", "program": "our DFT code", "energy_above_hull_meV_per_atom": 48, "magnetic_order": "ferromagnetic", "kind_of_order_is_decided_in_this_method": false}, "notes_on_the_results": {"notes": ["The basins leave out 5% of the cell, where the density is under 0.001 electrons per bohr³.", "The remaining notes are on the crystal's structure and ground state.", "The magnetic order is undecided, since the lowest states are too close to rank with confidence."]}, "run_times": {"this_property": ["Our DFT code, r²SCAN+U single point with Bader charges (20 atoms, 60 k-points, spin-polarised): 52 s on 16 vCPUs (Intel Xeon)."]}}